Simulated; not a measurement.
{"material": "amorphous Mg₂Y₂O₅ on GaN", "family": "amorphous insulators on GaN and silicon carbide", "design": {"channel": "GaN", "host": "Y", "guest": "Mg", "share": 0.5, "nitrogen": 0}, "what": "one periodic stack of amorphous Mg₂Y₂O₅ and GaN(0001), with two interfaces", "formula": "Ga120Mg26Y26H18N120O74", "method": "Quenched from the melt with the learned potential PET-MAD, and partly relaxed in r²SCAN with the channel's inner planes held. The barriers use this stack's line-up, HSE06 edges for the channel, and dielectric-dependent PBE0 edges for the vibrating glass. The channel is two mirrored halves, whose backs are capped with hydrogen and face each other across a gap.", "check_against_measurements": {"summary": "Barriers for holes were compared with 18 photoemission values from three groups, mostly of simple oxides on GaN. A change of insulator within one group's values was 0.63 eV off, against 1.03 eV for predicting no change, but among the metal oxides alone it was hardly better than predicting no change. Barriers for electrons failed the same check (1.6 eV off, no better than no change), and oxynitrides, the interface's own dipole and the other properties are unchecked.", "properties": {"barrier for holes": {"bar": "missed, with an error in a change of 0.63 eV, where 0.5 was allowed and predicting no change gives 1.03", "least_change_taken_as_resolved": "0.65 eV"}}, "failed": {"barrier for electrons": "an error in a change of 1.63 eV, against a bar of 0.50 and 1.60 for predicting no change"}}, "known_limit": "Against 12 measured cases on GaN and SiC, ten of this method's conduction edges were within about 0.8 eV, as often high as low. MgO's was about 3 eV too low, and that of an oxide of Al and Ti 1.5 eV too high. So a change in the barrier for electrons between insulators was no better than predicting none.", "caveats": ["By our own rule, a cell is partly crystallised if its cations' strongest Bragg peak is over half a perfect crystal's. Glassy ones have 0.15 to 0.4 of it, and some lie between.", "The hybrid's gaps of these glasses can miss those of real films by about 2 eV either way. Silica's is 9.9 eV against a measured 8.9 (Afanas'ev and Stesmans, 2000), and MgO's barriers on GaN are 2.3 eV for holes and 0.1 for electrons, against a measured 1.2 and 2.8 (Supardan and colleagues, 2019)."], "against_photoemission": "This very pair wasn't compared. In the check's MgO on GaN, the insulator's conduction edge over the channel's valence edge is 2.91 eV below one group's measured value, and the barrier for holes is 1.12 eV above one group's measured value. This design may miss by another amount.", "quench_ps": 13.8, "partly_crystallised": false, "strongest_bragg_peak_of_the_cations": 0.348, "barriers_ev": {"electrons": 0.916, "holes": 1.603}, "r2scan_gap_at_one_k_point_ev": 1.728, "largest_force_left_ev_angstrom": 0.044, "structure_from_learned_potential": {"lattice_angstrom": [[9.567, 5.524, 0.0], [-9.567, 5.524, 0.0], [0.0, 0.0, 47.331]], "sites_fractional": [["Ga", 0.0037, 0.5029, 0.5942], ["Ga", 0.1669, 0.8357, 0.5952], ["Ga", 0.0059, 0.0057, 0.5922], ["Ga", 0.1708, 0.3382, 0.5935], ["Ga", 0.3353, 0.6683, 0.5948], ["Ga", 0.3357, 0.1701, 0.5929], ["Ga", 0.5015, 0.5025, 0.5927], ["Ga", 0.6653, 0.8316, 0.5918], ["Ga", 0.4983, 0.0013, 0.5922], ["Ga", 0.6689, 0.3324, 0.5921], ["Ga", 0.8371, 0.666, 0.592], ["Ga", 0.84, 0.1721, 0.5916], ["N", 0.1694, 0.6707, 0.5804], ["N", 0.3317, 0.0008, 0.5794], ["N", 0.1703, 0.1714, 0.5789], ["N", 0.3362, 0.5042, 0.5793], ["N", 0.4999, 0.8344, 0.5794], ["N", 0.5032, 0.3358, 0.5792], ["N", 0.6699, 0.6676, 0.579], ["N", 0.8348, 0.0006, 0.5795], ["N", 0.6687, 0.1661, 0.5789], ["N", 0.8359, 0.4994, 0.5791], ["N", 0.0022, 0.8358, 0.5795], ["N", 0.0049, 0.3382, 0.5789], ["Ga", 0.1672, 0.6674, 0.5389], ["Ga", 0.3324, 0.9997, 0.5383], ["Ga", 0.1674, 0.1678, 0.538], ["Ga", 0.3335, 0.5007, 0.5383], ["Ga", 0.4993, 0.8329, 0.5381], ["Ga", 0.5003, 0.3336, 0.538], ["Ga", 0.667, 0.6664, 0.5379], ["Ga", 0.8336, 1.0, 0.538], ["Ga", 0.6668, 0.1664, 0.5378], ["Ga", 0.8341, 0.4998, 0.538], ["Ga", 0.001, 0.8337, 0.5382], ["Ga", 0.0013, 0.3346, 0.538], ["N", 0.0, 0.5, 0.5244], ["N", 0.1667, 0.8333, 0.5244], ["N", 0.0, 0.0, 0.5244], ["N", 0.1667, 0.3333, 0.5244], ["N", 0.3333, 0.6667, 0.5244], ["N", 0.3333, 0.1667, 0.5244], ["N", 0.5, 0.5, 0.5244], ["N", 0.6667, 0.8333, 0.5244], ["N", 0.5, 0.0, 0.5244], ["N", 0.6667, 0.3333, 0.5244], ["N", 0.8333, 0.6667, 0.5244], ["N", 0.8333, 0.1667, 0.5244], ["Ga", 0.0, 0.5, 0.483], ["Ga", 0.1667, 0.8333, 0.483], ["Ga", 0.0, 0.0, 0.483], ["Ga", 0.1667, 0.3333, 0.483], ["Ga", 0.3333, 0.6667, 0.483], ["Ga", 0.3333, 0.1667, 0.483], ["Ga", 0.5, 0.5, 0.483], ["Ga", 0.6667, 0.8333, 0.483], ["Ga", 0.5, 0.0, 0.483], ["Ga", 0.6667, 0.3333, 0.483], ["Ga", 0.8333, 0.6667, 0.483], ["Ga", 0.8333, 0.1667, 0.483], ["N", 0.1667, 0.6667, 0.4695], ["N", 0.3333, 1.0, 0.4695], ["N", 0.1667, 0.1667, 0.4695], ["N", 0.3333, 0.5, 0.4695], ["N", 0.5, 0.8333, 0.4695], ["N", 0.5, 0.3333, 0.4695], ["N", 0.6667, 0.6667, 0.4695], ["N", 0.8333, 1.0, 0.4695], ["N", 0.6667, 0.1667, 0.4695], ["N", 0.8333, 0.5, 0.4695], ["N", 0.0, 0.8333, 0.4695], ["N", 1.0, 0.3333, 0.4695], ["Ga", 0.1667, 0.6667, 0.4282], ["Ga", 0.3333, 1.0, 0.4282], ["Ga", 0.1667, 0.1667, 0.4282], ["Ga", 0.3333, 0.5, 0.4282], ["Ga", 0.5, 0.8333, 0.4282], ["Ga", 0.5, 0.3333, 0.4282], ["Ga", 0.6667, 0.6667, 0.4282], ["Ga", 0.8333, 1.0, 0.4282], ["Ga", 0.6667, 0.1667, 0.4282], ["Ga", 0.8333, 0.5, 0.4282], ["Ga", 0.0, 0.8333, 0.4282], ["Ga", 1.0, 0.3333, 0.4282], ["N", 0.0, 0.5, 0.4147], ["N", 0.1667, 0.8333, 0.4147], ["N", 0.0, 0.0, 0.4147], ["N", 0.1667, 0.3333, 0.4147], ["N", 0.3333, 0.6667, 0.4147], ["N", 0.3333, 0.1667, 0.4147], ["N", 0.5, 0.5, 0.4147], ["N", 0.6667, 0.8333, 0.4147], ["N", 0.5, 0.0, 0.4147], ["N", 0.6667, 0.3333, 0.4147], ["N", 0.8333, 0.6667, 0.4147], ["N", 0.8333, 0.1667, 0.4147], ["Ga", 0.0, 0.5, 0.3733], ["Ga", 0.1667, 0.8333, 0.3733], ["Ga", 0.0, 0.0, 0.3733], ["Ga", 0.1667, 0.3333, 0.3733], ["Ga", 0.3333, 0.6667, 0.3733], ["Ga", 0.3333, 0.1667, 0.3733], ["Ga", 0.5, 0.5, 0.3733], ["Ga", 0.6667, 0.8333, 0.3733], ["Ga", 0.5, 0.0, 0.3733], ["Ga", 0.6667, 0.3333, 0.3733], ["Ga", 0.8333, 0.6667, 0.3733], ["Ga", 0.8333, 0.1667, 0.3733], ["N", 0.1667, 0.6667, 0.3598], ["N", 0.3333, 1.0, 0.3598], ["N", 0.1667, 0.1667, 0.3598], ["N", 0.3333, 0.5, 0.3598], ["N", 0.5, 0.8333, 0.3598], ["N", 0.5, 0.3333, 0.3598], ["N", 0.6667, 0.6667, 0.3598], ["N", 0.8333, 1.0, 0.3598], ["N", 0.6667, 0.1667, 0.3598], ["N", 0.8333, 0.5, 0.3598], ["N", 0.0, 0.8333, 0.3598], ["N", 1.0, 0.3333, 0.3598], ["H", 0.3333, 1.0, 0.3382], ["H", 0.1667, 0.1667, 0.3382], ["H", 0.3333, 0.5, 0.3382], ["H", 0.5, 0.8333, 0.3382], ["H", 0.6667, 0.6667, 0.3382], ["H", 0.6667, 0.1667, 0.3382], ["H", 0.8333, 0.5, 0.3382], ["H", 0.0, 0.8333, 0.3382], ["H", 1.0, 0.3333, 0.3382], ["Ga", 0.0046, 0.5018, 0.9994], ["Ga", 0.172, 0.8332, 0.9986], ["Ga", 0.0027, 0.9985, 0.9999], ["Ga", 0.1687, 0.3315, 0.0088], ["Ga", 0.3396, 0.6654, 0.999], ["Ga", 0.3392, 0.1719, 0.9997], ["Ga", 0.5038, 0.4993, 0.0014], ["Ga", 0.6695, 0.8318, 0.9984], ["Ga", 0.505, 0.0031, 0.9979], ["Ga", 0.6696, 0.3335, 0.0025], ["Ga", 0.8414, 0.6685, 0.9995], ["Ga", 0.8369, 0.1644, 0.0008], ["N", 0.1736, 0.6682, 0.0128], ["N", 0.3368, 0.0018, 0.0123], ["N", 0.1682, 0.1645, 0.0146], ["N", 0.3362, 0.4996, 0.0142], ["N", 0.5037, 0.8347, 0.0125], ["N", 0.5022, 0.3334, 0.0151], ["N", 0.6724, 0.6676, 0.0133], ["N", 0.8361, 0.9974, 0.0135], ["N", 0.67, 0.1651, 0.0138], ["N", 0.8394, 0.5012, 0.0141], ["N", 0.0068, 0.8341, 0.0131], ["N", 0.0022, 0.3341, 0.0142], ["Ga", 0.1679, 0.6674, 0.0543], ["Ga", 0.334, 0.9998, 0.054], ["Ga", 0.1668, 0.1639, 0.056], ["Ga", 0.3358, 0.5025, 0.056], ["Ga", 0.5012, 0.8343, 0.054], ["Ga", 0.5, 0.3331, 0.0555], ["Ga", 0.6684, 0.6678, 0.0545], ["Ga", 0.8332, 0.9989, 0.0546], ["Ga", 0.6663, 0.1656, 0.0549], ["Ga", 0.8343, 0.5007, 0.055], ["Ga", 0.001, 0.8329, 0.0545], ["Ga", 0.9981, 0.3337, 0.0559], ["N", 0.0, 0.5, 0.0684], ["N", 0.1667, 0.8333, 0.0684], ["N", 0.0, 0.0, 0.0684], ["N", 0.1667, 0.3333, 0.0684], ["N", 0.3333, 0.6667, 0.0684], ["N", 0.3333, 0.1667, 0.0684], ["N", 0.5, 0.5, 0.0684], ["N", 0.6667, 0.8333, 0.0684], ["N", 0.5, 0.0, 0.0684], ["N", 0.6667, 0.3333, 0.0684], ["N", 0.8333, 0.6667, 0.0684], ["N", 0.8333, 0.1667, 0.0684], ["Ga", 0.0, 0.5, 0.1097], ["Ga", 0.1667, 0.8333, 0.1097], ["Ga", 0.0, 0.0, 0.1097], ["Ga", 0.1667, 0.3333, 0.1097], ["Ga", 0.3333, 0.6667, 0.1097], ["Ga", 0.3333, 0.1667, 0.1097], ["Ga", 0.5, 0.5, 0.1097], ["Ga", 0.6667, 0.8333, 0.1097], ["Ga", 0.5, 0.0, 0.1097], ["Ga", 0.6667, 0.3333, 0.1097], ["Ga", 0.8333, 0.6667, 0.1097], ["Ga", 0.8333, 0.1667, 0.1097], ["N", 0.1667, 0.6667, 0.1233], ["N", 0.3333, 1.0, 0.1233], ["N", 0.1667, 0.1667, 0.1233], ["N", 0.3333, 0.5, 0.1233], ["N", 0.5, 0.8333, 0.1233], ["N", 0.5, 0.3333, 0.1233], ["N", 0.6667, 0.6667, 0.1233], ["N", 0.8333, 1.0, 0.1233], ["N", 0.6667, 0.1667, 0.1233], ["N", 0.8333, 0.5, 0.1233], ["N", 0.0, 0.8333, 0.1233], ["N", 1.0, 0.3333, 0.1233], ["Ga", 0.1667, 0.6667, 0.1646], ["Ga", 0.3333, 1.0, 0.1646], ["Ga", 0.1667, 0.1667, 0.1646], ["Ga", 0.3333, 0.5, 0.1646], ["Ga", 0.5, 0.8333, 0.1646], ["Ga", 0.5, 0.3333, 0.1646], ["Ga", 0.6667, 0.6667, 0.1646], ["Ga", 0.8333, 1.0, 0.1646], ["Ga", 0.6667, 0.1667, 0.1646], ["Ga", 0.8333, 0.5, 0.1646], ["Ga", 0.0, 0.8333, 0.1646], ["Ga", 1.0, 0.3333, 0.1646], ["N", 0.0, 0.5, 0.1781], ["N", 0.1667, 0.8333, 0.1781], ["N", 0.0, 0.0, 0.1781], ["N", 0.1667, 0.3333, 0.1781], ["N", 0.3333, 0.6667, 0.1781], ["N", 0.3333, 0.1667, 0.1781], ["N", 0.5, 0.5, 0.1781], ["N", 0.6667, 0.8333, 0.1781], ["N", 0.5, 0.0, 0.1781], ["N", 0.6667, 0.3333, 0.1781], ["N", 0.8333, 0.6667, 0.1781], ["N", 0.8333, 0.1667, 0.1781], ["Ga", 0.0, 0.5, 0.2195], ["Ga", 0.1667, 0.8333, 0.2195], ["Ga", 0.0, 0.0, 0.2195], ["Ga", 0.1667, 0.3333, 0.2195], ["Ga", 0.3333, 0.6667, 0.2195], ["Ga", 0.3333, 0.1667, 0.2195], ["Ga", 0.5, 0.5, 0.2195], ["Ga", 0.6667, 0.8333, 0.2195], ["Ga", 0.5, 0.0, 0.2195], ["Ga", 0.6667, 0.3333, 0.2195], ["Ga", 0.8333, 0.6667, 0.2195], ["Ga", 0.8333, 0.1667, 0.2195], ["N", 0.1667, 0.6667, 0.233], ["N", 0.3333, 1.0, 0.233], ["N", 0.1667, 0.1667, 0.233], ["N", 0.3333, 0.5, 0.233], ["N", 0.5, 0.8333, 0.233], ["N", 0.5, 0.3333, 0.233], ["N", 0.6667, 0.6667, 0.233], ["N", 0.8333, 1.0, 0.233], ["N", 0.6667, 0.1667, 0.233], ["N", 0.8333, 0.5, 0.233], ["N", 0.0, 0.8333, 0.233], ["N", 1.0, 0.3333, 0.233], ["H", 0.3333, 1.0, 0.2546], ["H", 0.1667, 0.1667, 0.2546], ["H", 0.3333, 0.5, 0.2546], ["H", 0.5, 0.8333, 0.2546], ["H", 0.6667, 0.6667, 0.2546], ["H", 0.6667, 0.1667, 0.2546], ["H", 0.8333, 0.5, 0.2546], ["H", 0.0, 0.8333, 0.2546], ["H", 1.0, 0.3333, 0.2546], ["O", 0.6604, 0.6785, 0.6845], ["Y", 0.321, 0.8262, 0.662], ["O", 0.2957, 0.1941, 0.7934], ["O", 0.8851, 0.3083, 0.8342], ["Mg", 0.8459, 0.3412, 0.6512], ["Mg", 0.6416, 0.1387, 0.7604], ["Y", 0.3272, 0.0401, 0.7706], ["O", 0.5923, 0.2778, 0.8553], ["Mg", 0.5843, 0.1043, 0.8296], ["O", 0.628, 0.5126, 0.7355], ["O", 0.341, 0.1768, 0.6317], ["Y", 0.7896, 0.4499, 0.8374], ["O", 0.8915, 0.3762, 0.9093], ["Y", 0.9722, 0.8553, 0.7809], ["O", 0.6709, 0.3221, 0.6315], ["O", 0.3268, 0.1711, 0.9038], ["Y", 0.674, 0.0127, 0.652], ["Mg", 0.1847, 0.0206, 0.6526], ["Mg", 0.3949, 0.1281, 0.8678], ["Y", 0.8842, 0.2235, 0.8773], ["O", 0.5241, 0.8689, 0.6853], ["O", 0.5085, 0.4979, 0.963], ["O", 0.0271, 0.5052, 0.9613], ["O", 0.012, 0.9993, 0.9612], ["O", 0.9061, 0.5036, 0.7987], ["O", 0.3106, 0.3221, 0.7296], ["O", 0.843, 0.0048, 0.6813], ["O", 0.3616, 0.6561, 0.9603], ["Y", 0.8222, 0.6615, 0.7136], ["Mg", 0.3377, 0.3393, 0.6518], ["O", 0.7628, 0.1021, 0.787], ["O", 0.8319, 0.8709, 0.7381], ["O", 0.3389, 0.6684, 0.634], ["O", 0.487, 0.3346, 0.6804], ["O", 0.9868, 0.8336, 0.685], ["O", 0.7631, 0.8393, 0.898], ["O", 0.3427, 0.4923, 0.6807], ["Mg", 0.8886, 0.3081, 0.7897], ["O", 0.6863, 0.0278, 0.8506], ["O", 0.4928, 0.6031, 0.8537], ["O", 0.0021, 0.1903, 0.7339], ["O", 0.3338, 0.2522, 0.8487], ["Y", 0.0018, 0.6504, 0.9301], ["O", 0.1988, 0.6523, 0.8383], ["Mg", 0.1681, 0.5041, 0.6561], ["O", 0.469, 0.7767, 0.9024], ["Y", 0.5443, 0.659, 0.9299], ["Mg", 0.2152, 0.8288, 0.8264], ["Mg", 0.3676, 0.1847, 0.707], ["O", 0.8548, 0.1825, 0.6308], ["Y", 0.7067, 0.2044, 0.9384], ["O", 0.5654, 0.1966, 0.7935], ["O", 0.0165, 0.0176, 0.6316], ["Y", 0.9233, 0.8353, 0.8679], ["Y", 0.3592, 0.8147, 0.9365], ["O", 0.142, 0.0109, 0.7486], ["O", 0.1765, 0.3427, 0.6323], ["O", 0.7658, 0.6103, 0.859], ["Y", 0.5369, 0.4498, 0.8719], ["Y", 0.1014, 0.4213, 0.9284], ["O", 0.1805, 0.635, 0.9112], ["O", 0.1004, 0.415, 0.7864], ["O", 0.1923, 0.8136, 0.7833], ["O", 0.0713, 0.889, 0.828], ["Mg", 0.1524, 0.0967, 0.8242], ["O", 0.0076, 0.0753, 0.7912], ["Y", 0.1727, 0.2588, 0.7663], ["Mg", 0.6443, 0.6449, 0.8262], ["Y", 0.8447, 0.8377, 0.6525], ["Mg", 0.4051, 0.3384, 0.9339], ["Mg", 0.4892, 0.6526, 0.6554], ["O", 0.8537, 0.6546, 0.9606], ["O", 0.4749, 0.1172, 0.7368], ["O", 0.1793, 0.8309, 0.9578], ["O", 0.0039, 0.5031, 0.633], ["O", 0.9134, 0.6566, 0.7554], ["O", 0.6628, 0.3357, 0.9641], ["Y", 0.8556, 0.2504, 0.7112], ["Mg", 0.0059, 0.6568, 0.658], ["O", 0.5947, 0.4853, 0.9144], ["O", 0.0202, 0.3301, 0.6799], ["O", 0.003, 0.0801, 0.8551], ["O", 0.4949, 0.0067, 0.6315], ["O", 0.6752, 0.8274, 0.9595], ["Y", 0.7072, 0.4475, 0.7683], ["Mg", 0.4967, 0.1706, 0.6525], ["O", 0.6569, 0.8228, 0.6315], ["O", 0.3228, 0.1888, 0.962], ["O", 0.3628, 0.0325, 0.682], ["O", 0.6232, 0.4701, 0.8108], ["Mg", 0.683, 0.8717, 0.7075], ["O", 0.3242, 0.4429, 0.91], ["Y", 0.1888, 0.2481, 0.8814], ["O", 0.5016, 0.5055, 0.6317], ["Mg", 0.4785, 0.4764, 0.7078], ["O", 0.0476, 0.8415, 0.9041], ["O", 0.6873, 0.1855, 0.6797], ["O", 0.5091, 0.0119, 0.9585], ["Mg", 0.0908, 0.4545, 0.8283], ["O", 0.1266, 0.3963, 0.8664], ["O", 0.8139, 0.3329, 0.7517], ["Mg", 0.6795, 0.5007, 0.9502], ["Y", 0.0235, 0.0136, 0.711], ["Y", 0.6651, 0.486, 0.6557], ["O", 0.8484, 0.1682, 0.9623], ["Y", 0.8488, 0.9977, 0.9341], ["Mg", 0.4656, 0.2766, 0.816], ["Y", 0.0702, 0.6032, 0.7684], ["O", 0.1587, 0.8409, 0.6347], ["O", 0.6892, 0.0386, 0.7306], ["O", 0.843, 0.6614, 0.6314], ["Mg", 0.1846, 0.3348, 0.7002], ["Mg", 0.836, 0.037, 0.7558], ["Mg", 0.5299, 0.0379, 0.705], ["Y", 0.1793, 0.0127, 0.9361], ["Mg", 0.6396, 0.907, 0.8831], ["O", 0.0255, 0.1962, 0.9128], ["Mg", 0.0171, 0.183, 0.6516], ["Y", 0.3068, 0.6144, 0.8726], ["O", 0.7251, 0.072, 0.9074], ["Y", 0.8337, 0.0224, 0.8209], ["O", 0.1742, 0.1655, 0.6803], ["O", 0.7899, 0.8149, 0.8117], ["O", 0.1567, 0.6525, 0.6809], ["O", 0.3827, 0.0008, 0.8383], ["O", 0.8384, 0.5173, 0.6832]]}, "structure_after_r2scan": {"lattice_angstrom": [[9.567, 5.524, 0.0], [-9.567, 5.524, 0.0], [0.0, 0.0, 47.331]], "sites_fractional": [["Ga", 0.0011, 0.5013, 0.5937], ["Ga", 0.1645, 0.8346, 0.5947], ["Ga", 0.0035, 0.0045, 0.5921], ["Ga", 0.1683, 0.3368, 0.5934], ["Ga", 0.3331, 0.6671, 0.5943], ["Ga", 0.3336, 0.1691, 0.5927], ["Ga", 0.4991, 0.5012, 0.5926], ["Ga", 0.6632, 0.8308, 0.5916], ["Ga", 0.4963, 0.0005, 0.592], ["Ga", 0.6668, 0.3317, 0.5921], ["Ga", 0.8347, 0.6646, 0.5919], ["Ga", 0.8373, 0.1706, 0.5914], ["N", 0.1674, 0.6696, 0.5803], ["N", 0.3299, 0.0002, 0.5793], ["N", 0.1682, 0.1704, 0.5789], ["N", 0.3341, 0.5028, 0.5792], ["N", 0.498, 0.8336, 0.5792], ["N", 0.5013, 0.335, 0.5792], ["N", 0.6677, 0.6664, 0.579], ["N", 0.8329, 0.9997, 0.5793], ["N", 0.6667, 0.1655, 0.5789], ["N", 0.8338, 0.4986, 0.579], ["N", 0.9998, 0.8347, 0.5794], ["N", 0.0027, 0.3368, 0.5788], ["Ga", 0.167, 0.6673, 0.5389], ["Ga", 0.3322, 0.9997, 0.5382], ["Ga", 0.1672, 0.1677, 0.538], ["Ga", 0.3332, 0.5005, 0.5383], ["Ga", 0.499, 0.8329, 0.5381], ["Ga", 0.5001, 0.3336, 0.5381], ["Ga", 0.6668, 0.6663, 0.5379], ["Ga", 0.8334, 0.9999, 0.538], ["Ga", 0.6666, 0.1665, 0.5378], ["Ga", 0.8338, 0.4996, 0.538], ["Ga", 0.0006, 0.8336, 0.5382], ["Ga", 0.0011, 0.3345, 0.538], ["N", 0.0, 0.5, 0.5244], ["N", 0.1667, 0.8333, 0.5244], ["N", 0.0, 0.0, 0.5244], ["N", 0.1667, 0.3333, 0.5244], ["N", 0.3333, 0.6667, 0.5244], ["N", 0.3333, 0.1667, 0.5244], ["N", 0.5, 0.5, 0.5244], ["N", 0.6667, 0.8333, 0.5244], ["N", 0.5, 0.0, 0.5244], ["N", 0.6667, 0.3333, 0.5244], ["N", 0.8333, 0.6667, 0.5244], ["N", 0.8333, 0.1667, 0.5244], ["Ga", 0.0, 0.5, 0.483], ["Ga", 0.1667, 0.8333, 0.483], ["Ga", 0.0, 0.0, 0.483], ["Ga", 0.1667, 0.3333, 0.483], ["Ga", 0.3333, 0.6667, 0.483], ["Ga", 0.3333, 0.1667, 0.483], ["Ga", 0.5, 0.5, 0.483], ["Ga", 0.6667, 0.8333, 0.483], ["Ga", 0.5, 0.0, 0.483], ["Ga", 0.6667, 0.3333, 0.483], ["Ga", 0.8333, 0.6667, 0.483], ["Ga", 0.8333, 0.1667, 0.483], ["N", 0.1667, 0.6667, 0.4695], ["N", 0.3333, 1.0, 0.4695], ["N", 0.1667, 0.1667, 0.4695], ["N", 0.3333, 0.5, 0.4695], ["N", 0.5, 0.8333, 0.4695], ["N", 0.5, 0.3333, 0.4695], ["N", 0.6667, 0.6667, 0.4695], ["N", 0.8333, 1.0, 0.4695], ["N", 0.6667, 0.1667, 0.4695], ["N", 0.8333, 0.5, 0.4695], ["N", 0.0, 0.8333, 0.4695], ["N", 1.0, 0.3333, 0.4695], ["Ga", 0.1667, 0.6667, 0.4282], ["Ga", 0.3333, 1.0, 0.4282], ["Ga", 0.1667, 0.1667, 0.4282], ["Ga", 0.3333, 0.5, 0.4282], ["Ga", 0.5, 0.8333, 0.4282], ["Ga", 0.5, 0.3333, 0.4282], ["Ga", 0.6667, 0.6667, 0.4282], ["Ga", 0.8333, 1.0, 0.4282], ["Ga", 0.6667, 0.1667, 0.4282], ["Ga", 0.8333, 0.5, 0.4282], ["Ga", 0.0, 0.8333, 0.4282], ["Ga", 1.0, 0.3333, 0.4282], ["N", 0.0, 0.5, 0.4147], ["N", 0.1667, 0.8333, 0.4147], ["N", 0.0, 0.0, 0.4147], ["N", 0.1667, 0.3333, 0.4147], ["N", 0.3333, 0.6667, 0.4147], ["N", 0.3333, 0.1667, 0.4147], ["N", 0.5, 0.5, 0.4147], ["N", 0.6667, 0.8333, 0.4147], ["N", 0.5, 0.0, 0.4147], ["N", 0.6667, 0.3333, 0.4147], ["N", 0.8333, 0.6667, 0.4147], ["N", 0.8333, 0.1667, 0.4147], ["Ga", 0.0, 0.5, 0.3733], ["Ga", 0.1667, 0.8333, 0.3733], ["Ga", 0.0, 0.0, 0.3733], ["Ga", 0.1667, 0.3333, 0.3733], ["Ga", 0.3333, 0.6667, 0.3733], ["Ga", 0.3333, 0.1667, 0.3733], ["Ga", 0.5, 0.5, 0.3733], ["Ga", 0.6667, 0.8333, 0.3733], ["Ga", 0.5, 0.0, 0.3733], ["Ga", 0.6667, 0.3333, 0.3733], ["Ga", 0.8333, 0.6667, 0.3733], ["Ga", 0.8333, 0.1667, 0.3733], ["N", 0.1667, 0.6667, 0.3598], ["N", 0.3333, 1.0, 0.3598], ["N", 0.1667, 0.1667, 0.3598], ["N", 0.3333, 0.5, 0.3598], ["N", 0.5, 0.8333, 0.3598], ["N", 0.5, 0.3333, 0.3598], ["N", 0.6667, 0.6667, 0.3598], ["N", 0.8333, 1.0, 0.3598], ["N", 0.6667, 0.1667, 0.3598], ["N", 0.8333, 0.5, 0.3598], ["N", 0.0, 0.8333, 0.3598], ["N", 1.0, 0.3333, 0.3598], ["H", 0.3333, 1.0, 0.3382], ["H", 0.1667, 0.1667, 0.3382], ["H", 0.3333, 0.5, 0.3382], ["H", 0.5, 0.8333, 0.3382], ["H", 0.6667, 0.6667, 0.3382], ["H", 0.6667, 0.1667, 0.3382], ["H", 0.8333, 0.5, 0.3382], ["H", 0.0, 0.8333, 0.3382], ["H", 1.0, 0.3333, 0.3382], ["Ga", 0.0008, 0.5007, 0.9988], ["Ga", 0.1676, 0.8324, 0.9986], ["Ga", 0.9977, 0.9978, 0.0002], ["Ga", 0.1659, 0.3309, 0.0084], ["Ga", 0.3356, 0.6654, 0.9988], ["Ga", 0.3349, 0.1705, 0.9998], ["Ga", 0.499, 0.498, 0.0016], ["Ga", 0.6645, 0.8297, 0.9983], ["Ga", 0.5005, 0.0016, 0.9976], ["Ga", 0.6658, 0.3329, 0.0021], ["Ga", 0.8365, 0.6669, 0.9993], ["Ga", 0.8326, 0.1635, 0.0005], ["N", 0.1694, 0.6674, 0.0126], ["N", 0.333, 0.0005, 0.0123], ["N", 0.1643, 0.1634, 0.0147], ["N", 0.3326, 0.5, 0.0143], ["N", 0.5, 0.8339, 0.0126], ["N", 0.4986, 0.3324, 0.015], ["N", 0.6685, 0.6662, 0.0134], ["N", 0.8311, 0.9963, 0.0135], ["N", 0.6661, 0.1646, 0.0136], ["N", 0.8362, 0.5002, 0.0139], ["N", 0.0026, 0.8329, 0.013], ["N", 0.999, 0.3331, 0.0138], ["Ga", 0.1673, 0.6673, 0.0541], ["Ga", 0.3336, 0.9996, 0.0539], ["Ga", 0.1664, 0.164, 0.0559], ["Ga", 0.3353, 0.5024, 0.0559], ["Ga", 0.5006, 0.8343, 0.0539], ["Ga", 0.4997, 0.333, 0.0555], ["Ga", 0.668, 0.6677, 0.0545], ["Ga", 0.8325, 0.9988, 0.0545], ["Ga", 0.6656, 0.1655, 0.0547], ["Ga", 0.8339, 0.5006, 0.0547], ["Ga", 0.0005, 0.8327, 0.0544], ["Ga", 0.9976, 0.3336, 0.0556], ["N", 0.0, 0.5, 0.0684], ["N", 0.1667, 0.8333, 0.0684], ["N", 0.0, 0.0, 0.0684], ["N", 0.1667, 0.3333, 0.0684], ["N", 0.3333, 0.6667, 0.0684], ["N", 0.3333, 0.1667, 0.0684], ["N", 0.5, 0.5, 0.0684], ["N", 0.6667, 0.8333, 0.0684], ["N", 0.5, 0.0, 0.0684], ["N", 0.6667, 0.3333, 0.0684], ["N", 0.8333, 0.6667, 0.0684], ["N", 0.8333, 0.1667, 0.0684], ["Ga", 0.0, 0.5, 0.1097], ["Ga", 0.1667, 0.8333, 0.1097], ["Ga", 0.0, 0.0, 0.1097], ["Ga", 0.1667, 0.3333, 0.1097], ["Ga", 0.3333, 0.6667, 0.1097], ["Ga", 0.3333, 0.1667, 0.1097], ["Ga", 0.5, 0.5, 0.1097], ["Ga", 0.6667, 0.8333, 0.1097], ["Ga", 0.5, 0.0, 0.1097], ["Ga", 0.6667, 0.3333, 0.1097], ["Ga", 0.8333, 0.6667, 0.1097], ["Ga", 0.8333, 0.1667, 0.1097], ["N", 0.1667, 0.6667, 0.1233], ["N", 0.3333, 1.0, 0.1233], ["N", 0.1667, 0.1667, 0.1233], ["N", 0.3333, 0.5, 0.1233], ["N", 0.5, 0.8333, 0.1233], ["N", 0.5, 0.3333, 0.1233], ["N", 0.6667, 0.6667, 0.1233], ["N", 0.8333, 1.0, 0.1233], ["N", 0.6667, 0.1667, 0.1233], ["N", 0.8333, 0.5, 0.1233], ["N", 0.0, 0.8333, 0.1233], ["N", 1.0, 0.3333, 0.1233], ["Ga", 0.1667, 0.6667, 0.1646], ["Ga", 0.3333, 1.0, 0.1646], ["Ga", 0.1667, 0.1667, 0.1646], ["Ga", 0.3333, 0.5, 0.1646], ["Ga", 0.5, 0.8333, 0.1646], ["Ga", 0.5, 0.3333, 0.1646], ["Ga", 0.6667, 0.6667, 0.1646], ["Ga", 0.8333, 1.0, 0.1646], ["Ga", 0.6667, 0.1667, 0.1646], ["Ga", 0.8333, 0.5, 0.1646], ["Ga", 0.0, 0.8333, 0.1646], ["Ga", 1.0, 0.3333, 0.1646], ["N", 0.0, 0.5, 0.1781], ["N", 0.1667, 0.8333, 0.1781], ["N", 0.0, 0.0, 0.1781], ["N", 0.1667, 0.3333, 0.1781], ["N", 0.3333, 0.6667, 0.1781], ["N", 0.3333, 0.1667, 0.1781], ["N", 0.5, 0.5, 0.1781], ["N", 0.6667, 0.8333, 0.1781], ["N", 0.5, 0.0, 0.1781], ["N", 0.6667, 0.3333, 0.1781], ["N", 0.8333, 0.6667, 0.1781], ["N", 0.8333, 0.1667, 0.1781], ["Ga", 0.0, 0.5, 0.2195], ["Ga", 0.1667, 0.8333, 0.2195], ["Ga", 0.0, 0.0, 0.2195], ["Ga", 0.1667, 0.3333, 0.2195], ["Ga", 0.3333, 0.6667, 0.2195], ["Ga", 0.3333, 0.1667, 0.2195], ["Ga", 0.5, 0.5, 0.2195], ["Ga", 0.6667, 0.8333, 0.2195], ["Ga", 0.5, 0.0, 0.2195], ["Ga", 0.6667, 0.3333, 0.2195], ["Ga", 0.8333, 0.6667, 0.2195], ["Ga", 0.8333, 0.1667, 0.2195], ["N", 0.1667, 0.6667, 0.233], ["N", 0.3333, 1.0, 0.233], ["N", 0.1667, 0.1667, 0.233], ["N", 0.3333, 0.5, 0.233], ["N", 0.5, 0.8333, 0.233], ["N", 0.5, 0.3333, 0.233], ["N", 0.6667, 0.6667, 0.233], ["N", 0.8333, 1.0, 0.233], ["N", 0.6667, 0.1667, 0.233], ["N", 0.8333, 0.5, 0.233], ["N", 0.0, 0.8333, 0.233], ["N", 1.0, 0.3333, 0.233], ["H", 0.3333, 1.0, 0.2546], ["H", 0.1667, 0.1667, 0.2546], ["H", 0.3333, 0.5, 0.2546], ["H", 0.5, 0.8333, 0.2546], ["H", 0.6667, 0.6667, 0.2546], ["H", 0.6667, 0.1667, 0.2546], ["H", 0.8333, 0.5, 0.2546], ["H", 0.0, 0.8333, 0.2546], ["H", 1.0, 0.3333, 0.2546], ["O", 0.6573, 0.6754, 0.6839], ["Y", 0.3157, 0.8237, 0.6613], ["O", 0.2773, 0.1871, 0.794], ["O", 0.8663, 0.2965, 0.8345], ["Mg", 0.8421, 0.3385, 0.6513], ["Mg", 0.6197, 0.1257, 0.7614], ["Y", 0.3105, 0.0368, 0.7701], ["O", 0.5671, 0.2666, 0.8554], ["Mg", 0.5491, 0.0801, 0.8332], ["O", 0.6223, 0.5155, 0.7351], ["O", 0.3366, 0.1753, 0.6315], ["Y", 0.7694, 0.4375, 0.839], ["O", 0.8733, 0.3672, 0.9082], ["Y", 0.9564, 0.8534, 0.7803], ["O", 0.667, 0.3219, 0.6314], ["O", 0.3093, 0.1684, 0.9049], ["Y", 0.6686, 0.0099, 0.6521], ["Mg", 0.1807, 0.0186, 0.6526], ["Mg", 0.3724, 0.1194, 0.87], ["Y", 0.8651, 0.2076, 0.8768], ["O", 0.5162, 0.8632, 0.6848], ["O", 0.4954, 0.4933, 0.9633], ["O", 0.0164, 0.502, 0.9606], ["O", 0.9986, 0.9983, 0.9616], ["O", 0.8817, 0.4916, 0.8002], ["O", 0.299, 0.317, 0.7299], ["O", 0.8343, 0.9994, 0.6811], ["O", 0.3511, 0.6571, 0.96], ["Y", 0.8201, 0.6597, 0.7137], ["Mg", 0.3313, 0.3367, 0.6519], ["O", 0.7467, 0.0929, 0.7865], ["O", 0.8218, 0.867, 0.7383], ["O", 0.3348, 0.666, 0.6334], ["O", 0.4795, 0.3313, 0.6806], ["O", 0.9804, 0.8327, 0.6853], ["O", 0.7446, 0.8335, 0.898], ["O", 0.335, 0.4885, 0.6806], ["Mg", 0.8683, 0.2979, 0.7899], ["O", 0.6686, 0.0172, 0.8509], ["O", 0.4697, 0.5921, 0.8526], ["O", 0.9879, 0.1883, 0.734], ["O", 0.31, 0.2376, 0.8491], ["Y", 0.9907, 0.6495, 0.9303], ["O", 0.1718, 0.6379, 0.8351], ["Mg", 0.1625, 0.5014, 0.6558], ["O", 0.4501, 0.7671, 0.902], ["Y", 0.5249, 0.6523, 0.9301], ["Mg", 0.1941, 0.8256, 0.8294], ["Mg", 0.3575, 0.1801, 0.7065], ["O", 0.8488, 0.1791, 0.6306], ["Y", 0.6963, 0.202, 0.938], ["O", 0.5226, 0.1543, 0.7961], ["O", 0.0111, 0.0148, 0.6315], ["Y", 0.9032, 0.829, 0.8687], ["Y", 0.3467, 0.8134, 0.9358], ["O", 0.1247, 0.011, 0.7488], ["O", 0.1707, 0.3403, 0.6321], ["O", 0.7454, 0.6036, 0.8586], ["Y", 0.5161, 0.4432, 0.8721], ["Y", 0.084, 0.4163, 0.9264], ["O", 0.1651, 0.6339, 0.9099], ["O", 0.081, 0.4053, 0.7871], ["O", 0.1763, 0.8208, 0.7863], ["O", 0.0522, 0.887, 0.8307], ["Mg", 0.1305, 0.0923, 0.8248], ["O", 0.9904, 0.0695, 0.7918], ["Y", 0.1573, 0.2513, 0.7662], ["Mg", 0.6271, 0.6339, 0.8257], ["Y", 0.8393, 0.8342, 0.6523], ["Mg", 0.3901, 0.3338, 0.9345], ["Mg", 0.4836, 0.6501, 0.6556], ["O", 0.8416, 0.6522, 0.9605], ["O", 0.4595, 0.1101, 0.7364], ["O", 0.1684, 0.829, 0.9577], ["O", 0.9982, 0.499, 0.6324], ["O", 0.9078, 0.6521, 0.7564], ["O", 0.6537, 0.3346, 0.9638], ["Y", 0.8419, 0.2509, 0.7118], ["Mg", 0.0004, 0.6526, 0.6575], ["O", 0.5789, 0.481, 0.9143], ["O", 0.0084, 0.3259, 0.68], ["O", 0.9813, 0.08, 0.8556], ["O", 0.4908, 0.0049, 0.6311], ["O", 0.6628, 0.8204, 0.9596], ["Y", 0.7001, 0.4518, 0.7684], ["Mg", 0.4927, 0.1688, 0.6525], ["O", 0.654, 0.8224, 0.6312], ["O", 0.311, 0.1837, 0.9624], ["O", 0.3543, 0.0291, 0.6814], ["O", 0.6048, 0.4563, 0.8107], ["Mg", 0.6741, 0.8665, 0.7074], ["O", 0.3073, 0.4371, 0.9106], ["Y", 0.1721, 0.2438, 0.8819], ["O", 0.4969, 0.503, 0.6316], ["Mg", 0.4695, 0.4712, 0.708], ["O", 0.0293, 0.8385, 0.9049], ["O", 0.6775, 0.1814, 0.6796], ["O", 0.4996, 0.0073, 0.9584], ["Mg", 0.0695, 0.4361, 0.8291], ["O", 0.1118, 0.3948, 0.8677], ["O", 0.7858, 0.32, 0.7529], ["Mg", 0.6662, 0.4983, 0.95], ["Y", 0.0113, 0.0124, 0.7105], ["Y", 0.6593, 0.484, 0.6562], ["O", 0.837, 0.1648, 0.9619], ["Y", 0.8323, 0.9905, 0.9343], ["Mg", 0.4467, 0.2657, 0.8166], ["Y", 0.0635, 0.6043, 0.7754], ["O", 0.154, 0.8391, 0.634], ["O", 0.676, 0.0337, 0.7302], ["O", 0.8372, 0.6578, 0.6313], ["Mg", 0.1751, 0.333, 0.7003], ["Mg", 0.8218, 0.0328, 0.7554], ["Mg", 0.5198, 0.0327, 0.7049], ["Y", 0.163, 0.0091, 0.9365], ["Mg", 0.6198, 0.8991, 0.8836], ["O", 0.0077, 0.188, 0.9128], ["Mg", 0.0113, 0.1808, 0.6516], ["Y", 0.2892, 0.6158, 0.871], ["O", 0.7054, 0.0627, 0.9078], ["Y", 0.8116, 0.0108, 0.8203], ["O", 0.1659, 0.1636, 0.6801], ["O", 0.7681, 0.8039, 0.8099], ["O", 0.1514, 0.6495, 0.6795], ["O", 0.3605, 0.9675, 0.8487], ["O", 0.8338, 0.5144, 0.6834]]}, "definitions": "The barrier for holes is the channel's valence edge less the insulator's, and that for electrons is the insulator's conduction edge less the channel's. By our own rule, the glass's valence edge passes over one filled level for every 20 anions, which in oxides usually puts it 0.2 to 0.7 eV under the highest, and with nitrogen can put it further. Its conduction edge passes over up to as many empty levels that are spread over fewer than ten atoms.", "run_times": ["r²SCAN and HSE06 on the channel's crystal (4 atoms): 11 s on 16 vCPUs (Intel Xeon).", "melt, quench and vibrations of the glass with PET-MAD, 6 runs (108 atoms): 1,428 to 1,977 s each on 4 vCPUs (AMD EPYC).", "r²SCAN relaxation of the glass in the DFT code, 6 runs (108 atoms): 84 to 479 s each on 16 vCPUs (AMD EPYC, Intel Xeon).", "levels of the glass in the DFT code, once with HSE06 and twice with dielectric-dependent PBE0, 6 runs (108 atoms): 195 to 563 s each on 16 vCPUs (AMD EPYC, Intel Xeon).", "melt and quench of the insulator on the channel with PET-MAD, 10 runs (294 atoms): 842 to 1,812 s each on 16 vCPUs (AMD EPYC, Intel Xeon).", "r²SCAN relaxation of the stack in the DFT code, 10 runs (384 atoms): 378 to 953 s each on 16 vCPUs (AMD EPYC, Intel Xeon)."]}